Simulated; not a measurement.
{"formula": "V2MoO8", "space_group": "Cmm2", "property": "infrared spectrum", "method": {"name": "r²SCAN+rVV10, from the harmonic vibrations at Γ and the Born charges, with the response to a field in r²SCAN", "program": "dft", "known_error": "In our tests of r²SCAN on 200 measured infrared and Raman lines of 41 crystals, half of the frequencies were within 1.6% and nine in ten within 7%, soft ones worst, but no intensity was compared with a measurement."}, "notes": ["By symmetry, the optical modes are 4A2, seen in Raman spectra alone; and 10A1 + 6B1 + 10B2, seen in both Raman and infrared spectra.", "The remaining notes are on the crystal's structure and ground state.", "A real form can lie above another if it is made at high pressure or temperature. DFT can also misrank two forms, as r²SCAN puts rutile above anatase, and hcp Co above bcc.", "The gap in r²SCAN+rVV10 is typically 20 to 30% too narrow, by our tests."], "caution": "Some of these results are doubtful; see the notes after them.", "values": {"infrared_active_lines": 26, "strongest_line_cm-1": null, "as_calculated_for_the_unstable_structure": {"strongest_line_cm-1": 138, "its_intensity_km_per_mol": 3452, "total_intensity_km_per_mol": 26940, "highest_polar_longitudinal_frequency_cm-1": 1070, "lines": [{"frequency_cm-1": -139, "symmetry": "B1 (∥ a)", "relative_intensity": 81, "raman_active": true, "kinetic_energy": "Mo 57%, O 39%"}, {"frequency_cm-1": 115, "symmetry": "B1 (∥ a)", "relative_intensity": 36, "raman_active": true, "kinetic_energy": "O 65%, V 29%"}, {"frequency_cm-1": 130, "symmetry": "B2 (∥ b)", "relative_intensity": 61, "raman_active": true, "kinetic_energy": "O 66%, V 21%"}, {"frequency_cm-1": 138, "symmetry": "B2 (∥ b)", "relative_intensity": 100, "raman_active": true, "kinetic_energy": "O 54%, V 35%"}, {"frequency_cm-1": 268, "symmetry": "B1 (∥ a)", "relative_intensity": 49, "raman_active": true, "kinetic_energy": "O 82%"}, {"frequency_cm-1": 417, "symmetry": "B1 (∥ a)", "relative_intensity": 66, "raman_active": true, "kinetic_energy": "O 98%", "motion": "stretches V–O"}, {"frequency_cm-1": 531, "symmetry": "B2 (∥ b)", "relative_intensity": 51, "raman_active": true, "kinetic_energy": "O 41%, V 38%, Mo 21%"}, {"frequency_cm-1": 569, "symmetry": "B1 (∥ a)", "relative_intensity": 94, "raman_active": true, "kinetic_energy": "O 100%"}, {"frequency_cm-1": 713, "symmetry": "B2 (∥ b)", "relative_intensity": 99, "raman_active": true, "kinetic_energy": "O 95%", "motion": "stretches V–O"}, {"frequency_cm-1": 991, "symmetry": "A1 (∥ c)", "relative_intensity": 31, "raman_active": true, "kinetic_energy": "O 80%, V 20%", "motion": "stretches V–O"}], "all_absorbing_lines_cm-1": [-139, 91, 115, 130, 138, 212, 213, 268, 269, 277, 325, 331, 345, 374, 384, 417, 418, 429, 494, 531, 569, 713, 910, 960, 978, 991], "their_relative_intensities": [81, 0, 36, 61, 100, 0, 17, 49, 14, 21, 0, 0, 5, 3, 10, 66, 6, 2, 1, 51, 94, 99, 20, 12, 0, 31]}}, "structure": {"cell": {"a": 3.64, "b": 19.148, "c": 4.061}, "sites": [["V", "4e", 0, 0.1878, 0], ["Mo", "2a", 0, 0, 0.0236], ["O", "2a", 0, 0, 0.6059], ["O", "2b", 0, 0.5, 0.1215], ["O", "4e", 0, 0.0978, 0.0991], ["O", "4e", 0, 0.1869, 0.6099], ["O", "4e", 0, 0.291, 0.0839]], "relaxed_in": "r²SCAN+rVV10", "starting_structure": "a calculated one from the Materials Project"}, "ground_state": {"method": "r²SCAN+rVV10", "program": "dft", "energy_above_hull_meV_per_atom": 44, "magnetic_order": "none"}, "notes_on_the_results": {"notes": ["The second strongest line, at 713 cm⁻¹, is 99% as strong as the strongest, so a small error could make them change places. No line or strength counts as a value, since the structure is unstable.", "The Born charges, as means over directions and each element's atoms, are 5.96 for V, 9.29 for Mo and −2.65 for O.", "An imaginary frequency means that in r²SCAN+rVV10 the crystal would distort along that vibration. Moving the atoms along the vibration at 139i cm⁻¹ would lower the space group to Cm.", "The lines are at their harmonic, transverse frequencies, and a negative one is imaginary. Stability away from Γ wasn't calculated. Only some are described one by one, mostly the strongest. Intensities are areas, averaged over directions and for a mole of the formula as it's written. A relative one has the largest as 100. Brackets give the direction of the field that is absorbed. Only the main shares of the kinetic energy are given. A line with no motion named may still stretch bonds.", "The remaining notes are on the crystal's structure and ground state.", "Another structure of this formula, one from the Materials Project in space group Cm, lies 17 meV per atom below the crystal."]}, "run_times": {"this_property": ["r²SCAN+rVV10 finite-difference Γ-point phonons with their ground state (11 atoms, 100 k-points): 6.2 min on 16 vCPUs (AMD EPYC).", "r²SCAN DFPT permittivity and Born charges with their ground state (11 atoms, 100 k-points, 120-point k-mesh for the field's response in a reduced basis): 1.8 min on 16 vCPUs (Intel Xeon).", "Together these used 2.1 vCPU-hours."]}}